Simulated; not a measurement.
{"material": "amorphous SiO₂/largely crystalline HfO₂ with an oxide layer of 50% B and 50% Zr", "family": "dipole layers between amorphous silica and largely crystalline hafnia", "design": {"dopant": "B", "codopant": "Zr", "share": 50}, "added_cations_1e14_per_cm2": {"B": 3.63, "Zr": 3.63}, "method": "Learned potentials made this structure. NEP89 quenched the two films, and PET-MAD relaxed them, and then, with every mass set to 25 u, melted the middle of the stack at 5000 K, held it at 3200 K for 4.5 ps, cooled it to 1400 K in 9 ps and then to 100 K, and relaxed it. r²SCAN at 500 eV (PAW, Γ point, dipole correction) then relaxed it for up to 12 steps, towards 0.12 eV/Å. Atoms tagged 0 stayed where the potentials put them, and those tagged 2 moved as one body. The undoped stacks' and crystalline oxides' values were calculated beforehand in the DFT code, with the same PAW files. A threshold shift is the vacuum step of a blank, which is the same stack with a layer of HfO₂, less this stack's.", "check_against_measurements": "This method missed its check: for six elements, differences between mean shifts were 0.32 V off, where 0.25 was allowed and predicting no change gives 0.44. That supports a large change's direction, and not its size. The other quantities are unchecked. No measured shift was compared for B. No measured shift was compared for Zr.", "limits": "There is no silicon channel, gate metal or fixed charge, and the layer was put at the interface by hand. The potentials have no explicit long-range electrostatics. PET-MAD's energies favour large dipoles more than r²SCAN's do, so it probably exaggerates differences between layers. The slab's free faces can set its gap. The melt's height is fixed by an assumed volume for each oxide, which the added thickness mostly repeats.", "note": "This is one small glass. Its step scatters from glass to glass by 0.6 to 1.2 V, depending on the layer, so only the mean of many is a prediction. A state's shares are as the DFT code divides it among the atoms, and another division would give other shares.", "zero_of_the_shifts": "The blank only adds HfO₂ to HfO₂, which should shift nothing, yet its vacuum step lies 0.26 ± 0.05 V from that of the stack with no layer, for an unknown cause. So the zero of these shifts is unsure by about that much, and those from the blank were mostly more negative than the measured ones. This layer's mean shift is negative from the blank and positive from the stack with no layer, so the calculation doesn't show which way it moves a threshold.", "threshold_shift_of_all_cells_V": {"mean": -0.126, "standard_error": 0.064, "cells": 127, "mean_from_the_stack_with_no_layer": 0.138}, "r2SCAN": {"vacuum_step_hafnia_less_silica_eV": -0.633, "slab_gap_eV": 3.824, "highest_filled_state_shares": {"O": 0.95, "Si": 0.0, "Hf": 0.05, "Zr": 0.0, "B": 0.0}, "lowest_empty_state_shares": {"O": 0.34, "Si": 0.01, "Hf": 0.04, "Zr": 0.61, "B": 0.0}, "threshold_shift_V": -0.974, "largest_force_left_eV_per_angstrom": 0.87, "dopants": {"B": {"effective_coordination_number": 2.97, "oxygen_bond_angstrom": 1.378, "share_of_its_oxygens_on_Si": 0.36, "share_of_its_oxygens_on_Hf": 0.45}, "Zr": {"effective_coordination_number": 4.49, "oxygen_bond_angstrom": 2.027, "share_of_its_oxygens_on_Si": 0.47, "share_of_its_oxygens_on_Hf": 0.4}}, "Si_O_Si_bridges": 42, "oxygens_on_one_Si": 12, "O_O_bonds": 0}, "structure_from_the_learned_potentials": {"cell_angstrom": [10.5, 10.5, 29.0], "elements": "O O O Si O Si O Si O O O Si Si O Si O Si O O Si O O O Si Si O O O Si Si O Si O Si O Si O Si O Si O O Si O Si O O O O Si O O O O O O O O O O Si O Si O Si O O O O O Si O Hf Hf O Hf O O O O O O Hf O Hf Hf O Hf O Hf O O O O O Hf Hf Hf O O Hf O Hf O O O O Hf Hf O O O Hf O O O Hf O O Hf O O O Hf O O O O O O Hf O Hf O O O Hf O O Hf O O Hf O O Zr O Zr Zr B O O B Zr O B O O B O O O O O O O", "tags": "1110100110100011111010010000001110010101011001001011010100111100100011102221121221221211112211121112121211212121221211222122212121112122121212211111111111111111111111", "positions_angstrom": [[2.915, 5.649, 10.011], [10.151, 1.259, 16.448], [4.562, 0.451, 9.939], [3.048, 6.274, 8.527], [5.907, 6.12, 10.013], [3.704, 4.766, 6.061], [3.866, 1.414, 7.572], [4.159, 1.413, 14.926], [8.682, 8.057, 11.244], [5.513, 8.206, 5.447], [7.851, 5.984, 14.054], [8.765, 9.824, 6.38], [5.03, 0.634, 8.389], [2.208, 0.648, 5.623], [3.377, 0.177, 11.032], [3.787, 10.425, 14.399], [5.665, 7.366, 9.047], [8.45, 7.185, 16.649], [8.45, 1.417, 9.929], [8.962, 6.721, 6.571], [5.014, 5.952, 13.673], [8.94, 5.704, 7.85], [10.147, 10.12, 5.535], [3.457, 5.558, 13.334], [7.987, 1.631, 8.366], [7.657, 6.452, 5.6], [0.04, 3.918, 9.008], [5.44, 9.821, 7.497], [5.764, 9.775, 5.89], [8.961, 4.293, 8.647], [0.313, 0.868, 14.204], [7.139, 8.592, 11.303], [0.675, 1.367, 9.105], [3.611, 1.467, 5.972], [2.461, 5.691, 5.458], [6.551, 6.132, 13.099], [8.666, 0.412, 7.569], [8.37, 0.788, 11.418], [1.766, 6.825, 7.705], [0.97, 10.281, 9.151], [6.324, 6.992, 7.644], [7.824, 4.318, 9.828], [3.46, 4.213, 10.582], [6.371, 1.542, 8.439], [6.106, 6.777, 6.039], [2.76, 1.342, 11.98], [8.414, 3.063, 7.717], [5.112, 5.533, 5.636], [2.232, 10.003, 10.107], [1.471, 6.856, 6.096], [6.372, 8.561, 9.864], [10.359, 9.245, 9.703], [4.819, 0.511, 5.295], [3.307, 4.342, 12.217], [8.879, 8.308, 6.976], [5.032, 3.798, 10.289], [3.632, 4.993, 7.682], [3.628, 3.132, 5.649], [2.164, 8.879, 13.731], [0.35, 2.66, 11.377], [10.038, 8.939, 11.248], [6.477, 7.627, 12.42], [1.202, 9.896, 6.042], [1.726, 8.403, 5.562], [6.398, 4.688, 10.512], [1.096, 9.805, 7.646], [4.09, 7.516, 8.725], [7.354, 10.024, 5.563], [7.167, 10.185, 11.627], [2.46, 3.14, 9.9], [0.866, 2.786, 9.862], [10.402, 6.494, 5.829], [4.11, 9.477, 23.271], [9.366, 9.472, 23.283], [5.256, 0.724, 23.705], [3.0, 9.13, 19.38], [1.093, 6.728, 17.504], [0.33, 2.472, 21.887], [0.178, 4.349, 16.393], [5.582, 5.976, 21.886], [5.252, 4.227, 23.7], [6.931, 7.767, 20.0], [4.106, 5.974, 23.27], [8.112, 2.472, 21.7], [1.348, 8.03, 16.083], [1.447, 0.724, 22.169], [8.9, 4.396, 18.606], [0.711, 6.171, 19.309], [1.544, 4.311, 19.948], [7.724, 5.941, 19.441], [0.333, 9.474, 21.888], [8.107, 5.976, 21.7], [9.806, 2.058, 18.909], [7.575, 0.184, 14.891], [10.083, 9.542, 15.697], [1.442, 7.723, 22.165], [9.264, 3.073, 17.068], [2.711, 2.671, 19.502], [4.56, 10.24, 19.093], [2.816, 0.729, 23.644], [0.586, 0.571, 18.268], [0.009, 7.718, 23.698], [4.403, 6.607, 17.117], [5.252, 7.724, 23.702], [6.257, 7.75, 16.082], [1.845, 9.535, 17.692], [8.07, 0.724, 23.662], [7.993, 9.44, 19.574], [4.107, 2.474, 23.273], [1.556, 7.758, 20.09], [2.855, 5.971, 21.682], [3.235, 7.594, 15.927], [1.443, 4.222, 22.166], [2.861, 9.485, 21.683], [2.77, 2.311, 14.866], [5.587, 9.477, 21.892], [8.038, 2.66, 19.638], [6.71, 4.855, 12.085], [2.812, 4.225, 23.639], [9.364, 2.47, 23.283], [0.327, 5.971, 21.883], [9.425, 6.914, 19.472], [8.067, 7.725, 23.656], [6.698, 4.225, 22.182], [0.009, 4.221, 23.701], [7.354, 2.3, 17.764], [2.86, 2.472, 21.682], [0.394, 3.962, 13.768], [2.813, 7.726, 23.634], [7.232, 9.879, 17.707], [5.606, 1.108, 18.17], [6.848, 4.232, 20.118], [9.361, 5.97, 23.282], [7.088, 0.774, 19.987], [8.066, 4.223, 23.656], [8.116, 9.482, 21.7], [7.931, 9.145, 16.058], [0.013, 0.721, 23.703], [3.968, 7.539, 18.715], [6.702, 0.725, 22.186], [2.55, 6.768, 12.718], [5.586, 2.474, 21.892], [6.697, 7.725, 22.183], [9.782, 9.768, 18.955], [3.833, 9.556, 12.154], [7.298, 2.01, 14.243], [9.711, 10.43, 11.839], [9.723, 5.265, 14.662], [1.266, 2.265, 13.082], [3.294, 9.637, 13.423], [0.321, 6.861, 14.81], [0.7, 8.107, 12.007], [10.35, 0.386, 15.361], [2.202, 3.882, 16.182], [1.813, 0.785, 19.914], [7.122, 6.902, 16.745], [1.875, 2.342, 17.706], [4.732, 1.234, 16.423], [1.784, 7.877, 12.801], [5.344, 2.144, 14.089], [8.346, 3.414, 15.3], [8.104, 1.97, 12.48], [2.848, 5.037, 14.714], [6.545, 6.022, 17.644], [3.471, 4.842, 17.353], [4.581, 2.544, 19.05]]}, "structure_after_r2SCAN": {"cell_angstrom": [10.5, 10.5, 29.0], "elements": "O O O Si O Si O Si O O O Si Si O Si O Si O O Si O O O Si Si O O O Si Si O Si O Si O Si O Si O Si O O Si O Si O O O O Si O O O O O O O O O O Si O Si O Si O O O O O Si O Hf Hf O Hf O O O O O O Hf O Hf Hf O Hf O Hf O O O O O Hf Hf Hf O O Hf O Hf O O O O Hf Hf O O O Hf O O O Hf O O Hf O O O Hf O O O O O O Hf O Hf O O O Hf O O Hf O O Hf O O Zr O Zr Zr B O O B Zr O B O O B O O O O O O O", "tags": "1110100110100011111010010000001110010101011001001011010100111100100011102221121221221211112211121112121211212121221211222122212121112122121212211111111111111111111111", "positions_angstrom": [[2.918, 5.705, 10.037], [9.943, 1.561, 16.385], [4.552, 0.487, 9.942], [3.048, 6.274, 8.527], [5.935, 6.166, 10.024], [3.704, 4.766, 6.061], [3.866, 1.414, 7.572], [3.979, 1.693, 14.841], [8.643, 8.136, 11.227], [5.513, 8.206, 5.447], [7.856, 6.295, 14.02], [8.765, 9.824, 6.38], [5.03, 0.634, 8.389], [2.208, 0.648, 5.623], [3.358, 0.245, 11.032], [3.558, 10.685, 14.414], [5.666, 7.39, 9.036], [7.955, 7.766, 17.37], [8.5, 1.429, 9.897], [8.962, 6.721, 6.571], [5.03, 6.065, 13.637], [8.94, 5.704, 7.85], [10.147, 10.12, 5.535], [3.45, 5.716, 13.437], [7.987, 1.631, 8.366], [7.657, 6.452, 5.6], [0.04, 3.918, 9.008], [5.44, 9.821, 7.497], [5.764, 9.775, 5.89], [8.961, 4.293, 8.647], [0.242, 1.201, 14.169], [7.106, 8.686, 11.244], [0.757, 1.404, 9.099], [3.611, 1.467, 5.972], [2.461, 5.691, 5.458], [6.546, 6.309, 13.077], [8.666, 0.412, 7.569], [8.35, 0.854, 11.397], [1.766, 6.825, 7.705], [0.994, 10.308, 9.148], [6.324, 6.992, 7.644], [7.817, 4.331, 9.835], [3.445, 4.305, 10.69], [6.371, 1.542, 8.439], [6.106, 6.777, 6.039], [2.701, 1.433, 11.927], [8.414, 3.063, 7.717], [5.112, 5.533, 5.636], [2.244, 10.006, 10.114], [1.471, 6.856, 6.096], [6.37, 8.625, 9.794], [10.339, 9.337, 9.722], [4.819, 0.511, 5.295], [3.232, 4.472, 12.33], [8.879, 8.308, 6.976], [5.021, 3.88, 10.441], [3.632, 4.993, 7.682], [3.628, 3.132, 5.649], [2.058, 9.041, 13.726], [0.252, 2.732, 11.347], [10.002, 9.013, 11.258], [6.382, 7.741, 12.321], [1.202, 9.896, 6.042], [1.726, 8.403, 5.562], [6.421, 4.748, 10.562], [1.096, 9.805, 7.646], [4.09, 7.516, 8.725], [7.354, 10.024, 5.563], [7.13, 10.273, 11.578], [2.45, 3.23, 9.998], [0.872, 2.82, 9.87], [10.402, 6.494, 5.829], [3.968, 10.17, 23.197], [9.224, 10.165, 23.209], [5.114, 1.417, 23.631], [2.786, 9.71, 19.348], [1.203, 7.098, 17.378], [0.188, 3.165, 21.813], [-0.055, 4.635, 16.269], [5.44, 6.669, 21.812], [5.11, 4.92, 23.626], [6.924, 8.359, 19.906], [3.964, 6.666, 23.196], [7.97, 3.165, 21.626], [1.294, 8.457, 15.989], [1.306, 1.417, 22.095], [8.321, 4.841, 18.1], [1.018, 6.749, 19.303], [1.462, 4.871, 19.947], [7.729, 6.591, 19.134], [0.191, 10.167, 21.814], [7.966, 6.668, 21.626], [9.503, 2.593, 18.798], [7.528, 0.696, 14.936], [10.025, 9.855, 15.591], [1.3, 8.416, 22.091], [8.888, 3.402, 16.881], [2.576, 3.276, 19.36], [4.508, 10.482, 18.949], [2.674, 1.422, 23.57], [0.358, 1.073, 18.272], [-0.132, 8.411, 23.624], [3.779, 6.763, 17.313], [5.11, 8.417, 23.628], [6.466, 8.415, 15.684], [1.642, 10.059, 17.648], [7.928, 1.417, 23.588], [7.718, 10.123, 19.517], [3.965, 3.166, 23.199], [1.214, 8.566, 20.057], [2.713, 6.663, 21.608], [3.207, 8.036, 15.941], [1.302, 4.915, 22.092], [2.719, 10.178, 21.609], [2.612, 2.613, 14.77], [5.446, 10.17, 21.818], [7.71, 3.307, 19.496], [6.784, 4.97, 12.128], [2.671, 4.918, 23.565], [9.222, 3.162, 23.209], [0.185, 6.664, 21.809], [9.614, 6.745, 19.367], [7.925, 8.418, 23.582], [6.556, 4.918, 22.108], [-0.133, 4.914, 23.627], [7.062, 2.691, 17.606], [2.718, 3.165, 21.608], [0.533, 4.259, 13.7], [2.671, 8.419, 23.56], [6.95, 10.477, 17.658], [5.405, 1.497, 18.066], [6.744, 4.986, 20.014], [9.22, 6.663, 23.208], [6.819, 1.446, 19.934], [7.924, 4.916, 23.582], [7.974, 10.175, 21.626], [7.91, 9.706, 16.142], [-0.128, 1.414, 23.629], [3.369, 7.777, 18.886], [6.56, 1.418, 22.112], [2.528, 6.901, 12.8], [5.444, 3.167, 21.818], [6.555, 8.418, 22.109], [9.482, 10.207, 18.76], [3.799, 9.688, 12.218], [7.115, 2.37, 14.033], [9.666, 10.491, 11.881], [9.721, 5.52, 14.495], [1.264, 2.478, 13.016], [3.19, 9.822, 13.447], [0.238, 7.156, 14.815], [0.652, 8.159, 12.009], [10.248, 0.714, 15.312], [1.9, 4.084, 16.131], [1.654, 1.36, 19.847], [6.704, 7.582, 16.75], [1.652, 2.673, 17.625], [4.477, 1.651, 16.355], [1.725, 7.986, 12.834], [5.139, 2.347, 13.927], [8.22, 3.741, 15.006], [8.022, 2.102, 12.347], [2.967, 5.365, 14.938], [5.84, 6.713, 17.401], [2.981, 4.903, 17.662], [4.445, 2.899, 19.075]]}, "run_times": ["melt and quench of 2 cells with the learned potential PET-MAD, 64 runs (166 atoms): 2,030 to 6,661 s each on 4 vCPUs (AMD EPYC, Intel Xeon).", "r²SCAN relaxation, 127 runs (166 atoms): 93 to 760 s each on 16 vCPUs (AMD EPYC, Intel Xeon).", "HSE06 single point, 4 runs (166 atoms): 392 to 608 s each on 16 vCPUs (AMD EPYC)."]}